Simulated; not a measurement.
{"title": "Diffusion of Ag through C49 TiSi₂, by Si vacancies", "series": ["Ag in silicides, on a non-metal's site", "Guests in C49 TiSi₂, on the Si site"], "method": "Plane-wave PAW DFT in our DFT code, in a neutral periodic cell of the ideal crystal, of fixed size, at 0 K, with no zero-point energy or spin–orbit coupling. The learned potential PET-OMat-S 1.0 proposed starting structures, and gives none of the values. r²SCAN relaxed them with quicker settings: a 2×2×2 k-mesh, a smearing of 0.2 eV, coarser grids, larger cores for a host's late metals, and plane waves that fade out around 390 eV. r²SCAN's energies are single points at those structures, on a 5×5×5 mesh (interpolated from a coarser one) with that cutoff at 450 eV and a search for lower electronic and magnetic states, and are extrapolated from a smearing of 0.1 eV to none. PBEsol, RPBE and optB86b-vdW gave single points on the coarse mesh, with spin only where r²SCAN has moments and with those structures stretched to each one's own lattice, and take r²SCAN's correction for the mesh.", "search": "The potential found 28 forms and tried 66 paths between them. r²SCAN then made 19 relaxations, screened the saddles that could matter by single points, and made 4 climbing-image elastic bands, from bent starts. No saddle's vibrations were calculated. The search allows one vacancy, within 4.8 Å of the guest, and at most one host atom on a wrong site, so it leaves out clusters of vacancies. This is diffusion through the perfect lattice, while in a real film grain boundaries are often much faster.", "definitions": "The migration barrier is the highest saddle of the lowest path found on which the guest can travel without end, over the defect's lowest form. The pair has to travel as a whole, so the vacancy must also get round the guest, or leave it and come back. A binding energy is positive where the two attract. The activation energies are the highest saddle over the lone guest on its site, with and without the cost of making the vacancy, and hold at low temperature while few guests are paired. But where a vacancy costs less than the binding energy, most guests on these sites are paired in equilibrium, so the one with equilibrium vacancies counts from the pair, and equals the migration barrier. Clusters aren't allowed for. A guest that prefers another sort of site has to pay that difference too. A removed host atom goes to a reservoir at either of two limits. Each is where the host meets that pure element (hexagonal close-packed Ti; diamond-cubic Si) or, if that comes first, where the other element's vacancies cost nothing. Each method has its own limits, which are named as in r²SCAN. These are outer bounds, which ignore antisites, the host's other compounds and any that the guest would form. A relaxation volume is by how much the defect would swell the crystal at a fixed shape (which the bulk modulus also assumes), and directions are on the conventional cell's three axes.", "known_errors": "Against measurements, the main method's activation energies with equilibrium vacancies, taken at a pure element's chemical potential or midway between the two and not at these records' narrower limits, were 51% off on average (2.25 eV, and at worst 101% too high, for Mo in MoSi₂) for 10 cases in TiC, ZrC, NbC, NiAl, MoSi₂, TiSi₂, CoSi₂ and TiN, and 9 were too high. That misses our mark for the values. The other functionals erred alike. The cell's size and the search's limits explain a part. The rest, which wasn't tested, is probably that real samples are off stoichiometry, and diffuse by clusters of defects or along boundaries. So diffusion in a real film may be many decades faster. The barrier wasn't checked apart from the other terms. In tests, a final mesh 1.6 times as dense moved 9 barriers by 0.01 eV on average (0.4% of their size, and 0.03 eV at most), and 21 vacancies' formation energies by 0.03 eV on average (1.4% of their size, and 0.13 eV at most). Cells of twice the size moved 14 barriers by 0.09 eV on average (3.0% of their size, and 0.39 eV at most), and 12 vacancies' formation energies by 0.07 eV on average (2.3% of their size, and 0.29 eV at most). VASP in our DFT code's place moved 7 barriers by 0.01 eV on average (0.3% of their size, and 0.02 eV at most), and 4 vacancies' formation energies by 0.01 eV on average (0.3% of their size, and 0.02 eV at most). The search can miss a lower path or form. Of 53 routes that a test searched again, twice as hard and with other potentials, 4 ended with a saddle or a resting form over 0.1 eV lower, and 2 with one that much higher, by up to 23% of the barrier. Binding energies are less sure in proportion. The denser mesh moved 7 of them by 0.03 eV on average (9% of their size, and 0.06 eV at most), and the larger cells moved 10 by 0.04 eV (10%, and 0.14 eV at most).", "host": {"name": "C49 TiSi₂", "structure": "ZrSi₂ type (C49)", "space_group": "Cmcm (63)", "r²SCAN lattice constants, Å": [3.527, 13.514, 3.565], "r²SCAN bulk modulus, GPa": 139, "supercell": "120 sites, at least 13.2 Å from their images", "formation energy, eV per atom": {"r²SCAN": -0.55, "PBEsol": -0.67, "RPBE": -0.52, "optB86b-vdW": -0.57}, "r²SCAN mean Bader charges, e": {"Ti": 1.25, "Si": -0.62}, "r²SCAN chemical potentials, in eV from the pure elements'": {"Ti-rich (where Si vacancies cost nothing)": {"Ti": -0.25, "Si": -0.71}, "Si-rich": {"Ti": -1.66, "Si": 0.0}}}, "values": {"migration barrier, eV": {"r²SCAN": 0.84, "PBEsol": 0.72, "RPBE": 0.69, "optB86b-vdW": 0.65}, "vacancy's formation energy, eV": {"against pure Si": {"r²SCAN": 0.71, "PBEsol": 1.14, "RPBE": 0.69, "optB86b-vdW": 0.88}, "Ti-rich (where Si vacancies cost nothing)": {"r²SCAN": 0.0, "PBEsol": 0.14, "RPBE": 0.0, "optB86b-vdW": 0.03}, "Si-rich": {"r²SCAN": 0.71, "PBEsol": 1.14, "RPBE": 0.69, "optB86b-vdW": 0.88}}, "activation energy with equilibrium vacancies, eV": {"Ti-rich (where Si vacancies cost nothing)": {"r²SCAN": 1.04, "PBEsol": 1.04, "RPBE": 0.85, "optB86b-vdW": 0.84}, "Si-rich": {"r²SCAN": 1.75, "PBEsol": 2.05, "RPBE": 1.54, "optB86b-vdW": 1.69}}, "binding energy of the lowest pair, eV": {"r²SCAN": -0.2, "PBEsol": -0.18, "RPBE": -0.16, "optB86b-vdW": -0.16}, "activation energy at a fixed concentration of vacancies, eV": {"r²SCAN": 1.04, "PBEsol": 0.9, "RPBE": 0.85, "optB86b-vdW": 0.81}, "the path's highest hop that moves the guest": {"in which": "the guest moves 2.15 Å", "its top over the lowest pair, eV": {"r²SCAN": 0.77, "PBEsol": 0.72, "RPBE": 0.65, "optB86b-vdW": 0.65}}, "directions": "That barrier is for travel along [1 0 0] or any equivalent. A vacancy that goes further than 4.8 Å from the guest wasn't tried, and might open more directions at that barrier.", "migration barrier within the (0 1 0) plane or any equivalent (an upper bound), eV": {"r²SCAN": 0.87, "PBEsol": 0.72, "RPBE": 0.72, "optB86b-vdW": 0.65}, "migration barrier in all three dimensions (an upper bound), eV": {"r²SCAN": 2.3, "PBEsol": 2.22, "RPBE": 2.1, "optB86b-vdW": 2.15}, "agreement": "r²SCAN, PBEsol, RPBE and optB86b-vdW put the migration barrier from 0.65 to 0.84 eV, a spread of 23% of r²SCAN's value."}, "rates": {"about": "Each is log₁₀ of a rate in s⁻¹, as ν exp(−E/kT) with that functional's energy. ν is 4.5 THz, the frequency in a sine-shaped well of the limiting hop's r²SCAN height, length and mass. That leaves out the entropy and the number of equivalent hops, which can add two or more decades, and an error of 0.1 eV is 0.75 decades at 400 °C.", "one pair's passages over the highest saddle": {"100 °C": {"r²SCAN": 1.3, "PBEsol": 3.0, "RPBE": 3.3, "optB86b-vdW": 3.9}, "400 °C": {"r²SCAN": 6.3, "PBEsol": 7.3, "RPBE": 7.5, "optB86b-vdW": 7.8}, "800 °C": {"r²SCAN": 8.7, "PBEsol": 9.3, "RPBE": 9.4, "optB86b-vdW": 9.6}}}, "the lowest form, in r²SCAN": {"form": "The guest is on a site of Si, 0.02 Å from its centre. Empty site: Si (4.7 Å from the guest).", "guest's nearest atoms' distances, Å": {"Si": [2.53, 2.53, 2.54, 2.54, 3.02, 3.03, 3.09, 3.11], "Ti": [2.75, 2.76, 2.76, 2.77]}, "guest's Bader charge, e": -0.57, "guest's Bader volume, Å³": 16.7, "guest's moment, μB": 0.0, "relaxation volume, Å³": 2.4, "atoms around the guest (x y z from it, Å)": "Si 1.78 0.03 -1.79; Si -1.78 0.04 1.80; Si 1.78 0.03 1.81; Si -1.80 0.09 -1.80; Ti 0.00 -2.02 -1.87; Ti -1.82 2.08 0.04; Ti -0.01 -2.02 1.88; Ti 1.84 2.07 0.00; Si -1.72 -2.49 0.00; Si 1.72 -2.49 0.02; Si 0.01 2.53 1.77; Si -0.05 2.56 -1.76"}, "the highest saddle, in r²SCAN": {"on a hop in which": "an atom of Si moves 2.27 Å", "that atom's nearest atoms' distances, Å": {"Ti": [2.47, 2.47], "Si": [2.69, 2.7, 2.73, 2.78, 2.79], "Ag": [2.69]}, "guest's nearest atoms' distances, Å": {"Si": [2.51, 2.54, 2.6, 2.69, 2.94, 2.96, 3.11, 3.16], "Ti": [2.75, 2.76, 2.8, 2.82]}, "guest's Bader charge, e": -0.52, "guest's Bader volume, Å³": 17.1, "guest's moment, μB": 0.0, "relaxation volume, Å³": 0.8, "atoms around the guest (x y z from it, Å)": "Si 1.70 0.04 -1.84; Si -1.78 0.02 1.81; Si -1.83 0.04 -1.84; Si 0.85 0.01 2.55; Ti -0.13 -2.12 1.76; Ti 1.76 2.12 -0.11; Ti -0.08 -2.02 -1.93; Ti -1.90 2.07 -0.07; Si 1.64 -2.44 -0.07; Si -0.04 2.42 1.71; Si -1.82 -2.52 -0.08; Si -0.08 2.57 -1.84; Si 3.37 0.02 -0.02"}, "path": {"about": "Energies here are r²SCAN's with the quicker settings, over form A, which is the lowest with the final ones. These hops can be repeated without end, and each round advances the guest by 1.76 Å along [1 0 0] on average.", "forms": {"A": {"energy, eV": 0.0, "form": "The guest is on a site of Si, 0.02 Å from its centre. Empty site: Si (4.7 Å from the guest)."}, "B": {"energy, eV": 0.23, "form": "The guest is on a site of Si, 0.18 Å from its centre. Empty site: Si (2.3 Å from the guest)."}, "C": {"energy, eV": 0.36, "form": "The guest is on a site of Si, 0.01 Å from its centre. Empty site: Si (3.6 Å from the guest)."}}, "hops": [{"from": "B", "to": "C", "in which": "an atom of Si moves 2.27 Å", "top, eV": 0.85}, {"from": "C", "to": "B", "in which": "an atom of Si moves 2.27 Å", "top, eV": 0.85}, {"from": "B", "to": "B", "in which": "the guest moves 2.15 Å", "top, eV": 0.76}]}, "run_times": ["r²SCAN relaxation of the perfect supercell, in our DFT code (120 atoms): 64 s on 16 vCPUs (AMD EPYC).", "r²SCAN single points at the full cutoff, on the fine mesh with a search for lower electronic states, and on the coarse mesh, in our DFT code, 8 runs (119 to 120 atoms): 30 to 36 s each on one H100.", "single points in PBEsol, RPBE, optB86b-vdW, in our DFT code, 4 runs (119 to 120 atoms): 9 to 33 s each on one H100.", "relaxations of a reference crystal or molecule in each functional, in our DFT code, 8 runs (1 to 8 atoms): 6 to 66 s each on 8 vCPUs (AMD EPYC, Intel Xeon).", "a search for forms and paths with the learned potential PET-OMat-S 1.0, which only proposes structures (119 atoms): 592 s on 8 vCPUs (AMD EPYC).", "a stretch of the search for the lowest path, which is many r²SCAN relaxations and elastic bands, in our DFT code (119 atoms): 120 s on one H100.", "a search for single sites' forms with the learned potential PET-OMat-S 1.0, which only proposes structures, 2 runs (119 to 120 atoms): 67 to 196 s each on 4 vCPUs (Intel Xeon).", "r²SCAN relaxations of one site, in our DFT code, 2 runs (119 to 120 atoms): 148 to 323 s each on 8 vCPUs (AMD EPYC, AMD EPYC 9755)."]}